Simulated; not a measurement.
{"formula": "CsRb2CdH5", "space_group": "I4/mcm", "property": "point defect", "of": {"defect": "interstitial Cd"}, "method": {"name": "r²SCAN supercell at one k-point, searched from several starting structures in PBEsol, corrected for its size, and set against HSE06's band edges", "program": "VASP 6.6.1, with our DFT code for the band edges and the permittivity, and pydefect 0.10.1 for the correction"}, "notes": ["Charges from +2 to −2 were calculated, in a supercell of 72 atoms whose images lie 11.4 Å apart. There, at one mean-value k-point, away from Γ, VASP relaxed 13 defect structures with PBEsol, and then, with r²SCAN, the best at each charge that the defect held. A relaxation stops, often at its first step in the second functional, once it is predicted to gain under 4 meV more in the first or 8 meV in the second, and that gain is counted. One that runs out of steps may have up to 50 meV left. The size correction (after Kumagai and Oba) uses a static permittivity of 7.4 to 8.1 by axis.", "The remaining notes are on the crystal's structure and ground state.", "The gap in r²SCAN is typically 20 to 30% too narrow, by our tests."], "structure": {"cell": {"a": 8.079, "c": 12.334}, "sites": [["Cs", "4a", 0, 0, 0.25], ["Rb", "8h", 0.1804, 0.6804, 0], ["Cd", "4b", 0, 0.5, 0.25], ["H", "4c", 0, 0, 0], ["H", "16l", 0.1269, 0.6269, 0.3413]], "relaxed_in": "r²SCAN", "starting_structure": "a calculated one from the Alexandria database"}, "values": {"host_band_gap_eV": 3.79, "stable_charges": [2, 0, -2], "further_charges_may_be_stable": true, "transition_levels": [{"charges": "+2/0", "above_valence_band_eV": 1.84, "below_conduction_band_eV": 1.95}, {"charges": "0/-2", "above_valence_band_eV": 3.21, "below_conduction_band_eV": 0.58}], "formation_energy_with_fermi_level_at_valence_band_top_eV": {"+2": -1.4, "+1": 1.0, "0": 2.28, "-1": 5.5, "-2": 8.69}, "formation_energy_with_fermi_level_in_mid_gap_eV": 2.28, "growth_for_these_energies": {"chemical_potentials_from_elements_at_0_K_eV": {"Cd": -0.09}, "in_equilibrium_with": ["solid Cs₃CdH₅ from the Materials Project", "solid Rb₃Cd₁₆ (structure by analogy)", "solid RbH from the Materials Project"]}, "capture_of_a_carrier": {"charge_before": -2, "captures": "hole", "zero_phonon_line_eV": 3.19, "relaxation_energy_eV": 1.06, "mean_phonon_energy_meV": null, "huang_rhys_factor": null, "classical_barrier_to_nonradiative_capture_eV": null, "emission_peak_if_radiative_eV": 2.12, "emission_width_at_300_K_eV": 0.64}}, "ground_state": {"method": "r²SCAN", "program": "our DFT code", "energy_above_hull_meV_per_atom": 0, "magnetic_order": "none"}, "notes_on_the_results": {"notes": ["Aligned by the mean electrostatic potential, HSE06's valence-band top lies 0.46 eV below r²SCAN's, and its conduction-band bottom 0.16 eV above r²SCAN's, whose gap is 3.16 eV with the supercell's settings. Unless it is said below, a deep level stays put while those edges move, so its depth changes by that edge's shift.", "The level (+2/0) takes more than one electron at once (negative U), and there the charge +1 lies 0.56 eV higher. The level (0/−2) takes more than one electron at once, but there the charge −1 lies 0.02 eV higher, so near that a negative U isn't shown.", "At a charge of +2, it has 4 H at 1.78 to 1.97 Å, and one H atom has moved 1.7 Å towards it. At a charge of 0, it has 3 H at 2.43 to 2.92 Å and 1 Cd at 2.88 Å, and 2 H atoms have moved 2.1 to 2.5 Å away from it. At a charge of −2, it has 2 H at 1.88 Å, and 2 H atoms have moved 2.0 to 2.1 Å off their sites.", "By these energies the crystal can't form from H₂ at 1000 K and 1 bar (−0.71 eV for H), so the growth that needs the least of that gas is taken, whether or not it is the best. From its element at 0 K, whatever else that would form, it costs 0.09 eV less.", "At a charge of −2 the defect can capture a hole from the valence-band top, which frees 3.19 eV. The atoms then rearrange, by 12.2 amu^½ Å in mass-weighted distance, and give 1.06 eV to phonons, so the emission peaks at 2.12 eV. Of that relaxation, 0.35 eV is the correction for the cell's size, mostly for the ions' polarisation beyond it. The motion and its forces are only those within the cell. An atom moves by 1.5 Å or more, so that distance is too long if a like site lies nearer. By the forces that set off that motion, the phonons' mean energy is 54 meV, and so the Huang–Rhys factor is 20. That makes the band 0.56 eV wide at half its height in the cold, and 0.64 eV at 300 K. The two states' parabolas cross 1.1 eV up, which is the classical barrier to capture without light. Any error in HSE06's gap passes into these energies. This capture is at the level (−1/−2), 3.19 eV above the valence-band top and 0.60 eV below the conduction-band bottom. That isn't among the levels above, since the state at a charge of −1 misses being stable by 0.02 eV where it comes nearest. In that state, with one unpaired electron and 47% of the atoms' spin on one Cd and one Rb, it has 2 H at 1.83 to 2.05 Å, and one H atom has moved 2.1 Å off its site. One pair of parabolas doesn't describe so long a move, so the phonons' energy, the Huang–Rhys factor and the barrier can't be trusted. The hole is taken from its band's edge, though by this method it first traps itself in this crystal, by 0.23 eV, which would lower the zero-phonon line by as much. In our tests in GaN, this method's emission peaks were 0.15 to 0.9 eV too low.", "With the Fermi level less than 0.70 eV above the valence-band top its energy is below zero, so it would form until it had pushed the Fermi level back.", "Each charge's spin was chosen at a k-point that splits degenerate levels, and in PBEsol unless another came close there, so a higher one may be the true one. Only its likeliest places were calculated, so a lower one may have been missed. Only the nearest neighbours are listed, so longer bonds may be left out. HSE06 often makes so wide a gap too narrow, by a few tenths of an eV or, in the widest, by over 2 eV, so levels may lie further from one edge or both than is given, and one just inside the true gap may be missed. The edges' error also passes into the formation energies of charged states, and of those with a shallow or localised carrier."], "on_the_method": {"known_error": "This sort of defect wasn't checked systematically, but donors' levels deeper than 0.1 eV were 0.4 eV from measured ones on average, and anion vacancies' 0.6 eV; formation energies were 0.5 eV off for Schottky and Frenkel pairs, nearly all in halides, and a like calculation of neutral oxygen vacancies was 0.8 eV off."}}, "run_times": {"this_property": ["Our DFT code, r²SCAN single point (18 atoms, 3×3×3 k-mesh): 7 s on 4 vCPUs (Intel Xeon).", "Our DFT code, HSE06 single point with band energies (18 atoms, 16 k-points, bands at 1 k-point): 44 s on 16 vCPUs (Intel Xeon).", "Our DFT code, r²SCAN single point with band energies (18 atoms, 75 k-points, bands at 4 k-points): 11 s on 4 vCPUs (Intel Xeon).", "Our DFT code, r²SCAN DFPT Γ-point phonons, permittivity and Born charges with their ground state (18 atoms, 3×3×3 k-mesh, further k-points of its own for the field's response): 42 s on 16 vCPUs (Intel Xeon).", "pydefect, finite-size charge corrections, 17 runs: 1 to 3 s each on 4 vCPUs (AMD EPYC), summing to 34 s.", "Its runs, timed or not, include those on the perfect crystal, and any on an element, but not those behind its hull of competing phases."]}}